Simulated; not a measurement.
{"title": "Cl• breaking the Si–N back bond (to *NH) of (*N)₂(*NH)SiF, from the Si side, on β-Si₃N₄(0001) with 6.0 F and 6.0 NH per nm²", "sort": "a radical's attack on a back bond", "process": "chemical etching, by neutral molecules or atoms in a vacuum, with no ions, light or solvent", "equation": "(*N)₂(*NH)SiF + Cl(g) → (*N)₂SiClF + *NH•", "notation": "A star marks an atom that is bound to the rest of the solid, a dot a dangling bond, and (g) one molecule or atom in the gas.", "surface": "β-Si₃N₄(0001) with 6.0 F and 6.0 NH per nm².", "molecules": ["Cl, chlorine atom"], "series": [{"series": "A radical breaks one of a surface atom's bonds (the surface: β-Si₃N₄(0001) with 6.0 F and 6.0 NH per nm²; the site: 1; the bond: to *NH (a back bond); the atom's end groups: F; the atom's bonds to the solid: 3; the atom that the radical attacks: the reacting one)", "what_changes": "the etchant", "here": "Cl"}, {"series": "A radical breaks one of a surface atom's bonds (the etchant: Cl; the atom's end groups: F; the atom's bonds to the solid: 3; the atom that the radical attacks: the reacting one; the kind of bond: one to the solid)", "what_changes": "the surface and its site", "here": "β-Si₃N₄(0001) with 6.0 F and 6.0 NH per nm²; site 1; (*N)₂(*NH)SiF; bond to *NH (a back bond)"}, {"series": "A radical breaks one of a surface atom's bonds (the etchant: Cl; the surface: β-Si₃N₄(0001) with 6.0 F and 6.0 NH per nm²; the site: 1; the atom's end groups at first: F; the atom that the radical attacks: the reacting one; the kind of bond: one to the solid; the earlier steps' gas: HF)", "what_changes": "the number of earlier steps on that atom", "here": "0, (*N)₂(*NH)SiF, bond to *NH (a back bond)"}], "method": {"slab": "The slab was cut from the bulk crystal, with five atomic planes. Its lowest layers are held at the bulk's places, and their cut bonds are capped with H. Its top was annealed with the learned potential PET-MAD-S 1.6, and r²SCAN+rVV10 then chose among several forms. For this record DFT relaxed all but the 60 held atoms of the slab's 141 (Si₄₅N₆₀H₂₇F₉), in a periodic cell of 13.16 by 13.16 Å at 120° (1.50 nm²) that is 25 Å high.", "dft": "Plane-wave PAW DFT, with a cutoff of 570 eV (around which the plane waves fade out), the Γ point alone, Gaussian smearing of 0.01 eV and a dipole correction. Each gas is one molecule in a box, at the same cutoff. Structures were converged on r²SCAN+rVV10's own forces, to 0.03 eV/Å unless a doubt says otherwise, by our optimiser, in which a learned potential only chooses the next point. Each energy is then a single point with a search for lower electronic states, magnetic ones included. The values in HSE06-D3(BJ), rev-vdW-DF2 and RPBE are such single points on r²SCAN+rVV10's structures, and not those methods' own minima or saddles. RPBE has no dispersion term, so can put a state that dispersion binds, as it does a large adsorbed molecule, far too high.", "search": "Paths were searched with the potential PET-MAD (PET-MAD-S 1.6, learned from r²SCAN without spin), with D3(BJ) added. From 1 choice of reacting atoms it relaxed 95 poses with the bonds half made, tried to climb from 2 of them to saddles, and drove the bonds from 10 other starts, and found 10 paths, repeats included. 2 of the lowest paths were then tried in DFT. The record gives one that runs downhill from the gas if there is one, and otherwise the lowest, preferring those without side reactions. Each saddle has a negative curvature in DFT, and was followed down on both sides. A lower path, or another reaction altogether, may exist. Any barrier between the gas and the path's start wasn't searched for in DFT. Beside those counts, a second search from 21 new starts, with another learned potential, offered DFT one further path. Paths that begin after some other reaction were refused. The lowest product was also sought by a second search, from new starts. Products with no other broken bond were also sought from every side of the bond. In a further try DFT led the etchant to the bond along 5 open lines, which PET-MAD had helped to choose. On a line, one of the etchant's atoms was held near points 0.2 Å apart while the rest relaxed roughly, and was then let go. Saddles were sought freely from the humps of any line that ended as asked. Of 5 starts, 4 gave the step's new bonds with no other change, and none took the etchant to another atom or bond. That gave no whole path that could be used.", "clusters": "A value “on a cluster” is the slab's in HSE06-D3(BJ), plus the named method's less HSE06-D3(BJ)'s on H13ClFN4Si4, which is cut from each structure around the reacting atoms, with H on its 12 cut bonds. A gas is its own cluster. Those runs are the DFT code's, all-electron and scalar-relativistic, with the functionals in x2c-TZVPPall with added diffuse functions, and with no counterpoise correction. CCSD(T) is on restricted Hartree–Fock orbitals, with a frozen core and frozen natural orbitals, in x2c-TZVPPall, and MP2 adds the step to x2c-QZVPPall with diffuse functions, without extrapolating. Whatever the cluster leaves out, such as most of a molecule's binding by dispersion, stays the hybrid's. As a test of the cut, the change from r²SCAN+rVV10 to HSE06-D3(BJ) in the reaction energy differs by 0.04 eV between cluster and slab, or 1% of that value.", "zero_point_terms": "They are harmonic, from the vibrations of 9 atoms at and around the reacting bonds, with all the others held.", "warnings": "The optimiser's points go through the program's interface for dynamics, which can warn of a trajectory's energy whenever the search jumps to an unrelated structure. A real change of electronic state at a given structure shows against its single point, and is then listed as a doubt."}, "known_errors": ["For five abstractions of H from silanes and germane by H or Br atoms in the gas, whose measured activation energies are 0.03 to 0.22 eV, r²SCAN+rVV10 and HSE06-D3(BJ) gave no barrier, and CCSD(T) on r²SCAN+rVV10's paths was 67% too low, so all missed our mark. The highest step of one atom's removal didn't predict the measured activation energies of eight whole etches of Si and SiO₂, and missed our mark. Three of those, all by halogens or their atoms, had a stage for which no path to a stable product was found, and the other five were off by 0.8 eV on average (about 80%).", "In a random 44 steps with a whole barrier, a harder search from another seed moved that by a mean 0.04 eV (3%), and lowered no highest saddle by over 0.05 eV, but in two it found only a barrier 0.3 or 0.5 eV (5 or 48%) higher. Of eight with a partial or stray path, it lowered one by 1.05 eV (75% of those barriers' mean). Of 11 with no barrier, it gave a saddle in one. ", "Energies are electronic ones, extrapolated to no smearing, with no zero-point, thermal or entropy terms and no spin–orbit coupling. They hold for this slab and coverage, and the slab's size wasn't varied for this case.", "A radical's barrier depends on the side from which it comes, and even a harder search can miss the best side. "], "doubts": ["Semilocal DFT spreads an unpaired electron too widely, which usually lowers a radical's barriers, and can remove them.", "Spin–orbit coupling is left out. It lowers a free halogen atom more than a bound one, so energies from the gas are too low, slightly for Cl and most for I.", "Some of these results are doubtful; see the notes after them."], "reacting_bonds": {"mechanism_searched": "The radical binds to the reacting Si atom, and the bond parts. An attack on the bond's other atom is another step.", "site_and_mechanism": "directly", "bonds_to_form": ["Si85–Cl142"], "bonds_to_break": ["Si85–N99"]}, "outcome": "One saddle was found on the path. ", "values": [{"quantity": "barrier, for a later part of the step", "definition": "The energy of the saddle less that of the adsorbed complex. The path itself starts 0.64 eV above the latter, and no barrier between those two was calculated. That minimum lies above the reactants apart in CCSD(T) on a cluster, so there the rise from the gas is larger.", "eV": {"r²SCAN+rVV10": 4.28, "CCSD(T) on a cluster": 4.38, "HSE06-D3(BJ)": 4.15, "rev-vdW-DF2": 4.21, "RPBE": 4.26, "ωB97M-V on a cluster": 4.34}, "agreement": "The slab's 3 methods with dispersion span 0.13 eV, or 3% of r²SCAN+rVV10's value.", "zero_point_term_to_add_eV": {"r²SCAN+rVV10": -0.08}}, {"quantity": "saddle's energy from the gas, for a later part of the step", "definition": "The energy of the saddle less that of the reactants apart. It's negative where the saddle lies below the gas's level.", "eV": {"r²SCAN+rVV10": 3.78, "CCSD(T) on a cluster": 4.41, "HSE06-D3(BJ)": 4.06, "rev-vdW-DF2": 3.52, "RPBE": 4.1, "ωB97M-V on a cluster": 4.35}, "agreement": "The slab's 3 methods with dispersion agree on the sign, and span 0.54 eV, or 14% of r²SCAN+rVV10's value. RPBE, without dispersion, has the same sign as r²SCAN+rVV10.", "zero_point_term_to_add_eV": {"r²SCAN+rVV10": -0.07}}, {"quantity": "reverse barrier, for a part of the step, with further reactions", "definition": "The energy of the saddle less that of the path's end. It isn't that of the equation as written, since other bonds have changed too (in the path's end, N75–N99 formed).", "eV": {"r²SCAN+rVV10": 0.32, "CCSD(T) on a cluster": 0.41, "HSE06-D3(BJ)": 0.5, "rev-vdW-DF2": 0.26, "RPBE": 0.27, "ωB97M-V on a cluster": 0.5}, "agreement": "The slab's 3 methods with dispersion span 0.24 eV, or 75% of r²SCAN+rVV10's value.", "zero_point_term_to_add_eV": {"r²SCAN+rVV10": -0.05}}, {"quantity": "largest rise", "definition": "Each method's own largest rise from one state to a later one, between the reactants and the products, among the states that it calculated. In r²SCAN+rVV10 it's from the adsorbed complex to the saddle.", "eV": {"r²SCAN+rVV10": 4.28, "CCSD(T) on a cluster": 4.41, "HSE06-D3(BJ)": 4.15, "rev-vdW-DF2": 4.21, "RPBE": 4.26, "ωB97M-V on a cluster": 4.35}, "agreement": "The slab's 3 methods with dispersion span 0.13 eV, or 3% of r²SCAN+rVV10's value.", "zero_point_term_to_add_eV": {"r²SCAN+rVV10": -0.08}}, {"quantity": "adsorption energy", "definition": "The energy of the adsorbed complex less that of the reactants apart. It's negative where the gas binds, before it reacts. Only places near the reacting sites were searched.", "eV": {"r²SCAN+rVV10": -0.5, "CCSD(T) on a cluster": 0.03, "HSE06-D3(BJ)": -0.08, "rev-vdW-DF2": -0.69, "RPBE": -0.16, "ωB97M-V on a cluster": 0.01}, "agreement": "The slab's 3 methods with dispersion agree on the sign, and span 0.61 eV, or 122% of r²SCAN+rVV10's value. RPBE, without dispersion, has the same sign as r²SCAN+rVV10. CCSD(T) on a cluster has the opposite sign to r²SCAN+rVV10.", "zero_point_term_to_add_eV": {"r²SCAN+rVV10": 0.01}}, {"quantity": "reaction energy, with further reactions", "definition": "The energy of the path's end less that of the reactants apart. It's negative where the step releases energy. The product is the minimum in which this path ends, and may not be the lowest. It isn't that of the equation as written, since other bonds have changed too (in the path's end, N75–N99 formed).", "eV": {"r²SCAN+rVV10": 3.45, "CCSD(T) on a cluster": 4.0, "HSE06-D3(BJ)": 3.57, "rev-vdW-DF2": 3.26, "RPBE": 3.83, "ωB97M-V on a cluster": 3.85}, "agreement": "The slab's 3 methods with dispersion agree on the sign, and span 0.31 eV, or 9% of r²SCAN+rVV10's value. RPBE, without dispersion, has the same sign as r²SCAN+rVV10.", "zero_point_term_to_add_eV": {"r²SCAN+rVV10": -0.02}}], "notes": ["Where two minima follow each other on the path, the saddle between them wasn't located. They can differ in conformation or in bonding.", "The first search's path had its top at +3.78 eV from the reactants apart in r²SCAN+rVV10, and a saddle at which none of the step's bonds was clearly changing. So the search was repeated from another seed. That gave a path whose saddles and end reach +3.78 eV, and whose end, which may be no minimum or may have reacted further, lies at +3.45 eV. It was less sound or not clearly better, so this record gives the first. The first's end lies at +3.45 eV."], "states": {"about": "All of these are r²SCAN+rVV10's, unless a key names another method. An atom's number is its place in the cell, and a bonded neighbour is any atom within about 1.3 times the sum of the covalent radii, which at a saddle can be a mere contact. Energies count from the surface before the step, with any arriving gas far away. An imaginary wavenumber is from DFT's curvature along a direction that the optimiser's model gave, so its size is a lower limit. Stiff vibrations are the harmonic ones above 1300 cm⁻¹, of the atoms around the reacting bonds alone. Atoms' moments are Hirshfeld's. A slab's gap and edges are those of the whole thin slab at its k-points, surface states and underside included, so they aren't the material's own. The dipole is the whole cell's, and is positive where its positive end is on top.", "in_order": [{"state": "the surface before the step", "is": "a minimum", "lengths_Å": {"Si85–N99": 1.69}, "stiff_vibrations_per_cm": [3559], "bonded_neighbours_Å": {"Si85": "F133 1.59, N99 1.69, N94 1.71, N79 1.72", "N99": "H132 1.01, Si85 1.69, Si72 1.71"}, "bader_charges_e": {"Si85": 3.27, "N99": -2.01}, "gap_eV": {"r²SCAN+rVV10": 4.66, "HSE06-D3(BJ)": 5.05}, "band_edges_from_the_vacuum_eV": {"r²SCAN+rVV10": {"highest_filled": -6.26, "lowest_empty": -1.6}, "HSE06-D3(BJ)": {"highest_filled": -6.92, "lowest_empty": -1.87}}, "dipole_e_Å": -0.94, "angles_deg": {"Si85–N99–Si72": 128}}, {"state": "the arriving gas", "is": "an atom of Cl", "bonded_neighbours_Å": {"Cl142": "none"}, "bader_charges_e": {"Cl142": 0.0}, "moments_muB": {"molecule": 1.0, "Cl142": 1.0}}, {"state": "the adsorbed complex", "is": "a minimum off the path, the lowest that was found with the gas whole, which may lie at another site", "energy_eV": -0.5, "lengths_Å": {"Cl142–H129": 2.32, "Cl142–H126": 2.33}, "stiff_vibrations_per_cm": [3269], "bonded_neighbours_Å": {"H126": "N102 1.03", "H129": "N105 1.03", "Cl142": "none"}, "bader_charges_e": {"H126": 0.46, "H129": 0.46, "Cl142": -0.42}, "moments_muB": {"cell": 1.0, "Cl142": 0.44}, "gap_eV": {"r²SCAN+rVV10": 0.08, "HSE06-D3(BJ)": 0.22}, "dipole_e_Å": -1.56}, {"state": "the path's start", "is": "a minimum", "energy_eV": 0.14, "lengths_Å": {"Si85–Cl142": 2.28, "Si85–N99": 1.74}}, {"state": "intermediate 1", "is": "a minimum", "energy_eV": 0.19, "lengths_Å": {"Si85–Cl142": 2.25, "Si85–N99": 1.84}}, {"state": "the saddle", "is": "a saddle", "energy_eV": 3.78, "lengths_Å": {"Si85–Cl142": 2.08, "Si85–N99": 3.26}, "angles_deg": {"N99–Si85–Cl142": 61}, "imaginary_wavenumber_per_cm": 829, "stiff_vibrations_per_cm": [3418], "bonded_neighbours_Å": {"Si85": "F133 1.63, N94 1.73, N79 1.75, Cl142 2.08", "N99": "H132 1.02, Si72 1.72, N75 1.78", "Cl142": "Si85 2.08"}, "bader_charges_e": {"Si85": 3.05, "N99": -1.17, "Cl142": -0.77}, "moments_muB": {"cell": 1.0, "Si72": 0.28, "Si85": 0.12, "N99": 0.12, "N75": 0.11}, "gap_eV": {"r²SCAN+rVV10": 1.03, "HSE06-D3(BJ)": 1.73}, "dipole_e_Å": -1.13, "other_bonds_since_the_reactants": "N75–N99 formed"}, {"state": "the path's end", "is": "a minimum", "energy_eV": 3.45, "lengths_Å": {"Si85–Cl142": 2.07, "Si85–N99": 3.44}, "stiff_vibrations_per_cm": [3466], "bonded_neighbours_Å": {"Si85": "F133 1.63, N94 1.73, N79 1.75, Cl142 2.07", "N99": "H132 1.02, N75 1.54, Si72 1.76", "Cl142": "Si85 2.07"}, "bader_charges_e": {"Si85": 3.04, "N99": -1.1, "Cl142": -0.77}, "moments_muB": {"cell": 1.0, "Si72": 0.37, "Si85": 0.13}, "gap_eV": {"r²SCAN+rVV10": 1.88, "HSE06-D3(BJ)": 2.36}, "dipole_e_Å": -1.13, "other_bonds_since_the_reactants": "N75–N99 formed"}]}, "structures": {"about": "Positions in Å of the reacting groups and the atoms that hold them, with the vacuum along +z. The minima and saddles are r²SCAN+rVV10's. The slab is periodic in its plane, so two bonded atoms may be printed a cell apart.", "the path's start": "Si72 -1.15 2.40 11.55; N75 -2.19 3.79 11.66; N79 1.94 1.41 11.60; Si85 1.55 2.19 13.30; N94 2.22 3.78 13.14; N99 -0.14 2.30 12.92; H132 -0.68 2.35 13.78; F133 2.69 1.21 13.94; Cl142 0.89 2.31 15.48", "the saddle": "Si72 -1.07 2.35 11.61; N75 -2.23 3.83 11.57; N79 1.96 1.36 11.58; Si85 1.70 2.06 13.17; N94 2.17 3.73 13.16; N99 -1.29 3.34 13.01; H132 -1.92 2.97 13.72; F133 2.87 1.29 14.00; Cl142 0.34 1.62 14.67", "the path's end": "Si72 -0.99 2.30 11.66; N75 -2.22 3.84 11.65; N79 1.97 1.36 11.56; Si85 1.67 2.07 13.14; N94 2.16 3.73 13.14; N99 -1.50 3.40 12.94; H132 -2.18 3.05 13.61; F133 2.81 1.29 14.00; Cl142 0.27 1.72 14.62"}, "notes_on_the_results": {"doubts": ["The crystal's own narrow channels run straight through the slab, to its held back. Its lowest empty level lies at its back.", "The path's start lies 0.64 eV above the adsorbed complex. No path up to it was converged, so a higher saddle may lie there.", "By the path's end, N75–N99 formed too. The equation doesn't show that, and the energies include it.", "In the adsorbed complex the gas has no covalent bond to the surface, but has taken 0.4 of an electron from it by Bader's charges, and the gap is only 0.08 eV. Semilocal DFT favours such a transfer, so that state is probably too low.", "At the saddle none of the step's own bonds is clearly forming or breaking: each is either well beyond a bond's length or little changed by the unstable mode, in which N99 moves most. So it's either a very loose saddle or that of another motion on the way, such as a group's turning. Values that rest on it are this path's, and a better path may lie lower.", "DFT also followed a path whose top lies 0.32 eV lower. It was passed over for a side reaction or for its product, so there may be an easier way."]}, "run_times": ["search for the step's paths with the learned potential PET-MAD and D3(BJ), 2 runs (142 atoms): 3,052 to 4,127 s each on 16 vCPUs (AMD EPYC, Intel Xeon).", "starts for a second search with the learned potential PET-MAD and D3(BJ), 2 runs (142 atoms): 311 to 360 s each on 8 vCPUs (AMD EPYC, Intel Xeon).", "searches for saddles and their ends with a learned potential, and not DFT, 2 runs (142 atoms): 124 to 161 s each on one shared H100.", "single points on a second search's paths with the learned potential PET-MAD and D3(BJ) (142 atoms): 51 s on 4 vCPUs (Intel Xeon).", "r²SCAN+rVV10 relaxation, with the learned potential PET-MAD choosing the steps, 6 runs (141 to 142 atoms): 59 to 3,585 s each on 16 vCPUs (AMD EPYC, Intel Xeon).", "r²SCAN+rVV10 single point, with a search for lower electronic states, 14 runs (141 to 142 atoms): 149 to 512 s each on 16 vCPUs (AMD EPYC, Intel Xeon, Intel Xeon 6975P-C).", "r²SCAN+rVV10 relaxation of a molecule in the DFT code, with the learned potential PET-MAD choosing the steps (1 atoms): 77 s on 8 vCPUs (AMD EPYC).", "r²SCAN+rVV10 single point of a molecule in the DFT code, with a search for lower electronic states (1 atoms): 131 s on 8 vCPUs (AMD EPYC).", "r²SCAN+rVV10 search for saddles and their ends in the DFT code, with the learned potential PET-MAD choosing the steps, 3 runs (142 atoms): 4,112 to 12,316 s each on 16 vCPUs (Intel Xeon).", "search for the lowest product with the learned potential PET-MAD and D3(BJ) (142 atoms): 357 s on 16 vCPUs (Intel Xeon).", "first guesses at the step's saddles with the learned potential PET-MAD and D3(BJ) (142 atoms): 454 s on 16 vCPUs (AMD EPYC).", "relaxations with a learned potential, and not DFT (142 atoms): 42 s on one shared H100.", "rev-vdW-DF2 single point of a molecule in the DFT code, with a search for lower electronic states (1 atoms): 84 s on 8 vCPUs (AMD EPYC).", "RPBE single point of a molecule in the DFT code, with a search for lower electronic states (1 atoms): 26 s on 8 vCPUs (AMD EPYC).", "HSE06-D3(BJ) single point of a molecule in the DFT code, with a search for lower electronic states (1 atoms): 34 s on 8 vCPUs (AMD EPYC).", "rev-vdW-DF2 single point, with a search for lower electronic states (141 atoms): 40 s on 16 vCPUs (AMD EPYC).", "RPBE single point, with a search for lower electronic states (141 atoms): 42 s on 16 vCPUs (AMD EPYC 9755).", "HSE06-D3(BJ) single point, with a search for lower electronic states (141 atoms): 14 s on one H100.", "rev-vdW-DF2 single points on 3 structures in the DFT code, with a search for lower electronic states, 2 runs (142 atoms): 376 to 588 s each on 16 vCPUs (AMD EPYC, AMD EPYC 9755).", "RPBE single points on 3 structures in the DFT code, with a search for lower electronic states, 2 runs (142 atoms): 288 to 683 s each on 16 vCPUs (AMD EPYC, Intel Xeon).", "HSE06-D3(BJ) single points on 3 structures in the DFT code, with a search for lower electronic states (142 atoms): 2,731 s on 16 vCPUs (Intel Xeon).", "r²SCAN+rVV10 force constants by finite differences in the DFT code, 6 runs (141 to 142 atoms): 687 to 2,041 s each on 16 vCPUs (AMD EPYC 9755, Intel Xeon 6975P-C).", "r²SCAN+rVV10 force constants by finite differences in the DFT code (1 atoms): 99 s on 8 vCPUs (AMD EPYC).", "HSE06-D3(BJ) single points on 3 structures in the DFT code, with a search for lower electronic states (142 atoms): 55 s on one H100.", "search for open lines to the bond with the learned potential PET-MAD and D3(BJ) (142 atoms): 1,449 s on 16 vCPUs (Intel Xeon).", "r²SCAN+rVV10 search for a direct attack in the DFT code, with the learned potential PET-MAD choosing the steps, 5 runs (142 atoms): 2,500 to 4,502 s each on 16 vCPUs (AMD EPYC, Intel Xeon).", "search for an intact product with the learned potential PET-MAD and D3(BJ) (142 atoms): 1,368 s on 16 vCPUs (AMD EPYC).", "single points of a molecule or a capped cluster in HSE06-D3(BJ), ωB97M-V, r²SCAN+rVV10, in a triple-zeta basis, in the DFT code, 5 runs (1 to 23 atoms): 4 to 283 s each on 8 vCPUs (AMD EPYC, AMD EPYC 9755, Intel Xeon).", "CCSD(T) of a molecule or a capped cluster in a triple-zeta basis, with MP2 in a quadruple-zeta one, in the DFT code (22 atoms): 276 s on 16 vCPUs (Intel Xeon).", "CCSD(T) of a molecule or a capped cluster in a triple-zeta basis, with MP2 in a quadruple-zeta one, in the DFT code (1 atoms): 3 s on 8 vCPUs (AMD EPYC).", "CCSD(T) of a molecule or a capped cluster in a triple-zeta basis, with MP2 in a quadruple-zeta one, in the DFT code, 3 runs (23 atoms): 345 to 1,575 s each on 32 vCPUs (Intel Xeon)."]}